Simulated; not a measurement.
{"formula": "Tl6Br3ClF2", "space_group": "C2/m", "property": "effective masses", "method": {"name": "r²SCAN+rVV10 without spin–orbit coupling or phonons, as the bare bands' conductivity masses, averaged over each edge's carriers at 300 K", "program": "The DFT code and BoltzTraP2 26.3.1", "known_error": "Without spin–orbit coupling, masses in compounds of Tl, Pb, Bi, Po or At can be far off, and in our tests on two lead chalcogenides were about four times the measured ones or more."}, "notes": ["A carrier's mass is the harmonic mean over directions.", "The distance to the next band is the least at one k-point, among the states within 0.1 eV of the edge.", "Spin–orbit coupling on its heavy atoms can change the masses markedly.", "Coordinates of k are in the reciprocal axes of the conventional cell.", "The remaining notes are on the crystal's structure and ground state.", "Without spin–orbit coupling, the gap in r²SCAN+rVV10 of a halide of Tl or Pb is typically about 10% too narrow.", "With spin–orbit coupling a gap in r²SCAN+rVV10 is usually too narrow, so it needn't be nearer the real one than the gap without."], "structure": {"cell": {"a": 7.435, "b": 13.24, "c": 7.597, "beta": 110.29}, "sites": [["Tl", "4i", 0.2034, 0, 0.7013], ["Tl", "8j", 0.2434, 0.1817, 0.2905], ["Br", "2a", 0, 0, 0], ["Br", "4g", 0, 0.3507, 0], ["Cl", "2d", 0, 0.5, 0.5], ["F", "4h", 0, 0.1797, 0.5]], "relaxed_in": "r²SCAN+rVV10", "starting_structure": "a calculated one from the Alexandria database"}, "values": {"electron_mass_mₑ": 0.34, "electron_masses_by_direction_mₑ": {"along b": 0.31, "at 12° from [10−1]": 0.32, "at 13° from [101]": 0.41}, "electron_density_of_states_mass_mₑ": 0.58, "effective_density_of_conduction_states_at_300_K_per_cm3": 1.1e+19, "conduction_bottom_at": "zone-boundary point k = (0.5, 0.5, −0.5)", "distance_to_the_next_conduction_band_eV": 1.07, "hole_mass_mₑ": 0.4, "hole_masses_by_direction_mₑ": {"at 5° from the normal to the ab plane": 0.26, "at 5° from a": 0.45, "along b": 0.67}, "hole_density_of_states_mass_mₑ": 0.41, "effective_density_of_valence_states_at_300_K_per_cm3": 6.6e+18, "valence_top_at": "Γ", "distance_to_the_next_valence_band_eV": 0.76}, "ground_state": {"method": "r²SCAN+rVV10", "program": "dft", "energy_above_hull_meV_per_atom": 63, "magnetic_order": "none"}, "run_times": {"this_property": ["r²SCAN+rVV10 single point with band energies, 6 runs (12 atoms, 3×3×3 k-mesh): from 4 s (bands at 55 k-points) to 19 s (bands at 320 k-points) on 16 vCPUs, summing to 72 s.", "BoltzTraP2, band interpolation and Boltzmann transport (12 atoms, 2 bands, 641 irreducible k-points): 28 s on 4 vCPUs (AMD EPYC).", "Together these used 21 vCPU-minutes."]}}